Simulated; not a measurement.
{"formula": "KBiGeS4", "space_group": "P2_1/c", "property": "refractive index and optical absorption", "method": {"name": "r²SCAN with spin–orbit coupling, by independent particles, with the shift that would give HSE06's gap without the coupling, and without excitons, local fields or phonons", "program": "dft", "known_error": "In our tests it missed 15 measured gaps of compounds of Tl, Pb or Bi by 0.4 eV on average, mostly too low, and eight refractive indices were 4% too high."}, "notes": ["Each transition is smeared by 0.1 eV, which limits how well an onset is placed.", "The remaining notes are on the crystal's structure and ground state.", "Without spin–orbit coupling, the gap in r²SCAN+rVV10 of a compound of Pb, Bi or Po can be far wider than the real one, as it is in PbTe and Bi₂Te₃.", "With spin–orbit coupling a gap in r²SCAN+rVV10 is usually too narrow, so it needn't be nearer the real one than the gap without."], "values": {"refractive_index_at_long_wavelengths": 2.58, "electronic_permittivity": 6.65, "refractive_index_at_589_nm": 2.91, "refractive_index_at_589_nm_by_polarisation": {"nearly perpendicular to the ab plane": 2.74, "along b": 2.97, "at 8° from a": 3.01}, "birefringence_at_long_wavelengths": 0.167, "birefringence_at_589_nm": 0.266, "abbe_number": null, "onset_of_direct_absorption_at_1_per_μm_eV": 2.35, "onset_above_band_gap_eV": 0.15, "onset_of_direct_absorption_at_10_per_μm_eV": 2.62, "direct_absorption_at_589_nm_per_μm": 0, "efficiency_of_an_ideal_solar_cell_0.5_μm_thick_by_direct_absorption_percent": 14.1}, "structure": {"cell": {"a": 6.587, "b": 6.751, "c": 17.085, "beta": 107.78}, "sites": [["K", "4e", 0.2266, 0.2486, 0.4655], ["Bi", "4e", 0.2627, 0.2012, 0.2184], ["Ge", "4e", 0.2906, 0.7335, 0.8448], ["S", "4e", 0.08, 0.7487, 0.4226], ["S", "4e", 0.0873, 0.6775, 0.7156], ["S", "4e", 0.4788, 0.5108, 0.1303], ["S", "4e", 0.5043, 0.0011, 0.1394]], "relaxed_in": "r²SCAN+rVV10", "starting_structure": "a measured one from the Crystallography Open Database"}, "ground_state": {"method": "r²SCAN+rVV10", "program": "dft", "energy_above_hull_meV_per_atom": 0, "magnetic_order": "none"}, "notes_on_the_results": {"notes": ["Every transition is moved up by 0.49 eV, which without the coupling would make the least direct gap 2.70 eV, as in HSE06. The coupling narrows r²SCAN's least direct gap by 0.37 eV, to 1.84 eV, which the shift makes 2.33 eV. It narrows r²SCAN's band gap by 0.38 eV, and the same change turns the 2.58 eV in HSE06 into 2.20 eV.", "The polarisations' onsets lie close together: their spread, from where one reaches 1 per μm to where all do, is 0.07 eV.", "Up to 9 eV, the mean ε₂, smoothed, has peaks of 6.5 at 3.4 eV and 8.0 at 5.1 eV.", "The mean index rises by 0.4537 from 656 to 486 nm, for an Abbe number of 4.2, which doesn't count, since the crystal absorbs at or near those wavelengths.", "Sunlight (AM1.5G) offers 10.7 mA/cm² above the band gap of 2.20 eV, of which a film 500 nm thick on a mirror, with no reflection at its front, absorbs 8.1 by direct transitions. With only the radiative loss of a perfect absorber with that gap, a film's efficiency would be 14.1%.", "Without the coupling, by the same functional and shift, absorption would reach 1 per μm at 2.87 eV, which is 0.29 eV above its band gap of 2.58 eV; the spread between polarisations would be 0.51 eV; the index at 589 nm would be 2.71; a film's efficiency would be 6.0%."]}, "run_times": {"this_property": ["r²SCAN single point (28 atoms, 18 k-points): 26 s on 4 vCPUs (AMD EPYC).", "r²SCAN single point (28 atoms, 60 k-points): 17 s on 16 vCPUs (AMD EPYC).", "r²SCAN single point with band energies, 3 runs (28 atoms, 18 k-points): from 16 s (bands at 27 k-points) to 25 s (bands at 58 k-points) on 16 vCPUs (AMD EPYC), summing to 58 s.", "HSE06 single point with band energies (28 atoms, 18 k-points, bands at 7 k-points): 60 s on 32 vCPUs (AMD EPYC).", "r²SCAN+SOC single point with band energies (28 atoms, 18 k-points, with a search for the band edges over many further k-points): 31 s on 16 vCPUs (AMD EPYC).", "r²SCAN+SOC single point with independent-particle optics (28 atoms, 30 k-points, 240-point k-mesh for the optics, 262 empty bands): 48 min on 32 vCPUs (AMD EPYC).", "r²SCAN single point with independent-particle optics, 2 runs (28 atoms, 30 k-points, 131 empty bands): 4.0 min (240-point k-mesh for the optics) and 8.6 min on 16 vCPUs (AMD EPYC).", "Together these used 30 vCPU-hours."]}}